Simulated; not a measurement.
{"formula": "NiPd4Cu4", "space_group": "I4/mmm", "property": "magnetic moments under pressure", "method": {"name": "r²SCAN, from cells of slightly less and more volume with the shape and atoms relaxed, at 0 K", "program": "dft", "known_error": "In our tests of r²SCAN on three strongly magnetic metals, the net moment's fall with pressure was within 12% of the measured one in two of them, but three times too small in YFe₂, and in 29 crystals whose d ln m/d ln V was 1 or more, another meta-GGA found no magnetic order in half, and typically differed by a factor of two in the rest."}, "notes": ["The remaining notes are on the crystal's structure and ground state.", "r²SCAN can give a metal moments that are too large, or that the real one lacks, and can choose the wrong order."], "values": {"log_moment_slope_with_log_volume": 1.85, "hydrostatic_bulk_modulus_GPa": 172}, "structure": {"cell": {"a": 7.841, "c": 3.813}, "sites": [["Ni", "2a", 0, 0, 0], ["Pd", "8i", 0.3205, 0, 0], ["Cu", "8h", 0.3374, 0.3374, 0]], "relaxed_in": "r²SCAN", "starting_structure": "a calculated one from the Alexandria database"}, "ground_state": {"method": "r²SCAN", "program": "dft", "energy_above_hull_meV_per_atom": 44, "magnetic_order": "antiferromagnetic"}, "notes_on_the_results": {"notes": ["With 2% less and more volume (steps of 0.02 in ln V), and the shape and atoms relaxed, in the same magnetic order, the pressure changes by +3.63 and −3.26 GPa, which is a bulk modulus of 172 GPa. Each 1% of volume changes a by 0.33% and c by 0.34%.", "The integral of the spin density's size, which is 0.14 μB per atom, changes by −3.66% when squeezed and by +3.73% when stretched, so d ln m/d ln V is 1.85."]}, "run_times": {"this_property": ["r²SCAN relaxation in a fixed cell, 7 runs (18 atoms, 400 k-points, spin-polarised): from 42 s (2 steps) to 76 s (1 step) on 16 vCPUs, summing to 6.4 min."]}}